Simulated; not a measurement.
{"formula": "CdAl4O7", "space_group": "C2/c", "property": "spin–orbit splittings at the band edges", "method": {"name": "r²SCAN with spin–orbit coupling", "program": "dft", "known_error": "In our tests on 11 semiconductors with no atom heavier than tellurium, r²SCAN's split-off energies were typically 5% under the measured ones (in Carrier and Wei, arXiv:cond-mat/0403409), while its gaps are usually too narrow, and its spin splittings have had only one test against measurement (Sakano et al., arXiv:1205.3005)."}, "notes": ["The bands, and so the gap, were made self-consistent with spin–orbit coupling, with no atom moved.", "The crystal has an inversion, which with time reversal keeps every level twofold, so no band's spins are split.", "The remaining notes are on the crystal's structure and ground state.", "The gap in r²SCAN is typically 20 to 30% too narrow, by our tests."], "values": {"r²SCAN_gap_without_the_coupling_eV": 3.8, "r²SCAN_gap_with_the_coupling_eV": 3.8, "valence_top_at": "Γ", "conduction_bottom_at": "Γ", "valence_spin_splitting_meV": 0, "valence_spin_splitting_coefficient_α_eV_Å": 0, "conduction_spin_splitting_meV": 0, "conduction_spin_splitting_coefficient_α_eV_Å": 0}, "structure": {"cell": {"a": 12.629, "b": 8.854, "c": 5.417, "beta": 105.39}, "sites": [["Cd", "4e", 0, 0.2101, 0.25], ["Al", "8f", 0.1226, 0.4383, 0.7388], ["Al", "8f", 0.1578, 0.0835, 0.8159], ["O", "4e", 0, 0.4712, 0.25], ["O", "8f", 0.1144, 0.0652, 0.0963], ["O", "8f", 0.1162, 0.2504, 0.648], ["O", "8f", 0.1962, 0.4461, 0.0715]], "relaxed_in": "r²SCAN", "starting_structure": "a calculated one from the Materials Project"}, "ground_state": {"method": "r²SCAN", "program": "dft", "energy_above_hull_meV_per_atom": 20, "magnetic_order": "none"}, "notes_on_the_results": {"notes": ["Without the coupling, neither edge is a threefold level that lies clear of the other bands, so no split-off energy is given."]}, "run_times": {"this_property": ["r²SCAN+SOC single point with band energies (24 atoms, 36 k-points, with a search for the band edges over many further k-points): 20 s on 16 vCPUs (AMD EPYC)."]}}